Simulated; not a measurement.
{"formula": "BaCaMgP2", "space_group": "Cmc2_1", "property": "dielectric response", "method": {"name": "r²SCAN perturbation theory for the field, and r²SCAN+rVV10 finite displacements for the vibrations, at 0 K", "program": "dft", "known_error": "In our tests against measurements, in r²SCAN, electronic permittivities of main-group and closed-shell compounds were typically 4% too high (65 crystals), and static ones under 20 were 4% off (85, mostly measured at room temperature)."}, "notes": ["In our tests on crystals that have gaps under 1.5 eV and no Pb or Bi, the electronic permittivity was up to 40% off.", "The indices and the reflectance, at normal incidence, hold well below the gap and above the vibrations, and the polarisability is by Clausius and Mossotti's relation. A single permittivity is a mean over directions, and the single index and the reflectance follow from the mean electronic permittivity. The principal indices are listed lowest first, and the birefringence is their spread.", "Tensors have x along a and y in the plane of a and b, and a Born tensor is that of the atom at its site's listed position, with a row for each direction of the field. An element's sites are numbered in the structure's order.", "The listed frequencies are harmonic, at Γ and transverse, with each degenerate set given once. Stability away from Γ wasn't calculated.", "The static permittivity is for a cell that keeps its shape, so it leaves out any part from a piezoelectric strain."], "caution": "Some of these results are doubtful; see the notes after them.", "structure": {"cell": {"a": 4.34, "b": 17.305, "c": 6.976}, "sites": [["Ba", "4a", 0, 0.1988, 0], ["Ca", "4a", 0, 0.0271, 0.2953], ["Mg", "4a", 0, 0.4078, 0.131], ["P", "4a", 0, 0.1617, 0.5381], ["P", "4a", 0, 0.4469, 0.5028]], "relaxed_in": "r²SCAN+rVV10", "starting_structure": "a calculated one from the Open Quantum Materials Database"}, "values": {"static_permittivity": 16.5, "electronic_permittivity": 7.49, "ionic_permittivity": 8.97, "refractive_index": 2.74, "principal_refractive_indices": [2.72, 2.737, 2.755], "birefringence": 0.035, "reflectance_below_the_gap": 0.216, "electronic_polarisability_Å3_per_formula_unit": 21.4, "static_permittivity_tensor": [[15.3, 0, 0], [0, 16.7, 0], [0, 0, 17.4]], "electronic_permittivity_tensor": [[7.49, 0, 0], [0, 7.59, 0], [0, 0, 7.4]], "born_charges_e": [{"site": "Ba", "mean": 2.68, "tensor": [[2.46, 0, 0], [0, 3.27, 0.32], [0, 0.3, 2.31]]}, {"site": "Ca", "mean": 2.11, "tensor": [[2.37, 0, 0], [0, 1.75, 0.14], [0, 0.14, 2.2]]}, {"site": "Mg", "mean": 1.65, "tensor": [[1.82, 0, 0], [0, 1.52, 0.13], [0, 0.01, 1.61]]}, {"site": "P1", "mean": -3.22, "tensor": [[-3.21, 0, 0], [0, -3.46, 0.08], [0, -0.01, -2.98]]}, {"site": "P2", "mean": -3.22, "tensor": [[-3.44, 0, 0], [0, -3.08, -0.29], [0, -0.15, -3.13]]}], "infrared_active_frequencies_cm-1": [74, 85, 87, 93, 136, 140, 141, 171, 191, 192, 201, 208, 228, 233, 239, 245, 261, 268, 280, 308, 318, 337], "permittivity_that_each_adds": [0.94, 0.62, 0.0, 0.14, 0.12, 1.31, 0.52, 0.69, 0.14, 0.16, 0.25, 0.02, 1.42, 0.44, 1.02, 0.11, 0.12, 0.05, 0.03, 0.43, 0.02, 0.4], "other_optical_frequencies_cm-1": [68, 163, 169, 203, 337], "highest_polar_longitudinal_frequency_cm-1": 377}, "ground_state": {"method": "r²SCAN+rVV10", "program": "dft", "energy_above_hull_meV_per_atom": 0, "magnetic_order": "none"}, "notes_on_the_results": {"notes": ["The least direct gap is only 1.24 eV in r²SCAN+rVV10, whose gaps are usually too narrow, so the electronic permittivity and the figures that grow with it may be too large. In our tests r²SCAN's ε∞ was 7% above measurement in GaAs, but 29% in Cu₂O, whose band edge has d states.", "Of the 8.97 that the ions add to the mean permittivity, 1.42 comes from the vibration at 228 cm⁻¹ (kinetic energy 64% P and 35% Ca), 1.31 from that at 140 cm⁻¹ (64% P, 19% Mg and 15% Ba) and 1.02 from that at 239 cm⁻¹ (64% P and 27% Mg). The lowest vibration that adds 0.1 or more is at 74 cm⁻¹ (59% Ba, 18% P, 12% Ca and 11% Mg), and adds 0.94. The polar vibrations' mean frequency, weighted by what each adds and taken over inverse squares, is 137 cm⁻¹.", "The lowest optical vibration's kinetic energy is 98% Ba, and the highest one's 63% Mg and 35% P.", "The remaining notes are on the crystal's structure and ground state.", "At its size, the gap in r²SCAN+rVV10 is typically 20 to 40% too narrow, by our tests, and can be under half the real one."]}, "run_times": {"this_property": ["r²SCAN+rVV10 finite-difference Γ-point phonons with their ground state (10 atoms, 120 k-points): 88 s on 16 vCPUs (Intel Xeon).", "r²SCAN DFPT permittivity and Born charges with their ground state (10 atoms, 120 k-points, further k-points of its own for the field's response): 31 s on 16 vCPUs (AMD EPYC).", "Together these used 32 vCPU-minutes."]}}